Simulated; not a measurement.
{"formula": "NaLi3Pa2Se6", "space_group": "C2/m", "property": "Bader charges", "method": {"name": "r²SCAN, with Bader's analysis of the density", "program": "our DFT code", "known_error": "In our tests on over 100 crystals, our DFT code's and VASP's mean charges of an element differed by 0.01 e in the median, and by about 0.3 e at most, in perchlorates, where our DFT code's match a calculation with all the electrons."}, "notes": ["Sites are numbered by element in the order of the structure's list, and are given only where an element's atoms differ by 0.05 e or more.", "A Bader charge is not an oxidation state: in a salt it's usually smaller, and in an alloy it also counts how the atoms share the space.", "Our own script averages the atoms' charges, and gives any maximum of the density on a bond between two like atoms of a non-metal or metalloid to those atoms.", "The values leave out spin–orbit coupling.", "The remaining notes are on the crystal's structure and ground state.", "Few compounds of Pa have been made, so a missing competing phase is likelier than usual.", "A partly filled 5f shell has several states in r²SCAN, and a calculation can end in one that is up to 0.1 eV per atom above the lowest, with another gap and another ranking of the magnetic orders.", "r²SCAN puts the filled 5f levels of protactinium too high and the empty ones too low, so the real gap may be much wider than r²SCAN's.", "With spin–orbit coupling a gap in r²SCAN is usually too narrow, so it needn't be nearer the real one than the gap without.", "r²SCAN can choose the wrong magnetic order, or give one to a crystal that really has none."], "caution": "The crystal's structure or ground state is in some doubt; see the notes after the results.", "structure": {"cell": {"a": 17.386, "b": 4.174, "c": 8.183, "beta": 101.97}, "sites": [["Na", "2a", 0, 0, 0], ["Li", "2c", 0, 0, 0.5], ["Li", "4i", 0.3412, 0, 0.164], ["Pa", "4i", 0.3425, 0, 0.6791], ["Se", "4i", 0.1685, 0, 0.5759], ["Se", "4i", 0.1747, 0, 0.0913], ["Se", "4i", 0.5018, 0, 0.7376]], "relaxed_in": "r²SCAN", "starting_structure": "a calculated one from the Alexandria database"}, "values": {"mean_charges_e": {"Na": 0.85, "Li": 0.91, "Pa": 2.09, "Se": -1.29}, "charges_of_unlike_sites_e": {"Se1": -1.25, "Se2": -1.3, "Se3": -1.33}, "mean_basin_volumes_Å3": {"Na": 9.2, "Li": 4.2, "Pa": 21.4, "Se": 37.6}}, "ground_state": {"method": "r²SCAN", "program": "our DFT code", "energy_above_hull_meV_per_atom": 42, "magnetic_order": "antiferromagnetic"}, "notes_on_the_results": {"notes": ["The remaining notes are on the crystal's structure and ground state.", "The ground state's moments on protactinium are the spins alone, without the orbital moments that spin–orbit coupling brings. The real moments on protactinium, and their order, may be quite different, or they may vanish.", "Against the structure on which the magnetic orders were first compared, the lowest one's relaxation strains the crystal by up to 2.9% and shifts atoms by up to 0.05 Å.", "The ground state's band edges weren't searched for again with spin–orbit coupling, so its gap with that may be too wide."]}, "run_times": {"this_property": ["Our DFT code, r²SCAN single point with Bader charges (24 atoms, 75 k-points, spin-polarised): 70 s on 16 vCPUs (AMD EPYC)."]}}